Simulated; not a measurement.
{"formula": "BaAl2(P2O7)2", "space_group": "P-1", "property": "band gap under pressure", "method": {"name": "r²SCAN, from cells of slightly less and more volume with the shape and atoms relaxed, at 0 K", "program": "dft", "known_error": "In our tests of r²SCAN on nine mostly stiff crystals without moments, the gap's dE/d ln V was on average 1.0 eV from the measured one and its dE/dP 7 meV per GPa, though a soft crystal's error per GPa can be many times that."}, "notes": ["The remaining notes are on the crystal's structure and ground state.", "The gap in r²SCAN is typically 20 to 30% too narrow, by our tests."], "values": {"gap_slope_with_pressure_meV_per_GPa": 74.2, "gap_slope_with_log_volume_eV": -5.0, "least_direct_gap_slope_with_log_volume_eV": -4.84, "hydrostatic_bulk_modulus_GPa": 67.4}, "structure": {"cell": {"a": 6.041, "b": 6.088, "c": 7.778, "alpha": 96.59, "beta": 102.3, "gamma": 104.67}, "sites": [["Ba", "1a", 0, 0, 0], ["Al", "2i", 0.3775, 0.6907, 0.2293], ["P", "2i", 0.1808, 0.4648, 0.8073], ["P", "2i", 0.4881, 0.2444, 0.3372], ["O", "2i", 0.0747, 0.6762, 0.2627], ["O", "2i", 0.2259, 0.6382, 0.9772], ["O", "2i", 0.2464, 0.6144, 0.6593], ["O", "2i", 0.3238, 0.3692, 0.2371], ["O", "2i", 0.3328, 0.3001, 0.8288], ["O", "2i", 0.4293, 0.0077, 0.2225], ["O", "2i", 0.4789, 0.2409, 0.5271]], "relaxed_in": "r²SCAN", "starting_structure": "a guess, made by putting other elements into another crystal's structure, and relaxing or resizing it with learned potentials"}, "ground_state": {"method": "r²SCAN", "program": "dft", "energy_above_hull_meV_per_atom": 0, "band_gap_eV": 6.34, "magnetic_order": "none"}, "notes_on_the_results": {"notes": ["With 2% less and more volume (steps of 0.02 in ln V), and the shape and atoms relaxed, the pressure changes by +1.39 and −1.31 GPa, which is a bulk modulus of 67.4 GPa. Each 1% of volume changes a by 0.26%, b by 0.22% and c by 0.47%, and the angles too.", "The r²SCAN gap changes by +97 meV when squeezed and by −103 meV when stretched, so dE/d ln V is −5.00 eV and dE/dP is 74.2 meV per GPa.", "The least direct gap changes by +93 meV when squeezed and by −100 meV when stretched, so its dE/d ln V is −4.84 eV and its dE/dP is 71.9 meV per GPa."]}, "run_times": {"this_property": ["r²SCAN relaxation in a fixed cell, 9 runs (21 atoms, 144 k-points): from 23 s (1 step) to 60 s (5 steps) on 16 vCPUs (AMD EPYC), summing to 5.1 min.", "r²SCAN single point with band energies, 3 runs (21 atoms, 45 k-points): from 11 s to 13 s (both of those: bands at 64 k-points) on 16 vCPUs (AMD EPYC), summing to 36 s.", "Together these used 92 vCPU-minutes."]}}